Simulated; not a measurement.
{"title": "NH₂* → NH* + H*, at two neighbouring top atoms (C–NH₂ and bare C) on otherwise H-covered diamond(111)", "sort": "decomposition of an adsorbed fragment", "process": "epitaxy on diamond from the vapour, or its doping, pretreatment or contamination", "equation": "NH₂* → NH* + H*", "surface": "H-covered diamond(111): unreconstructed. Each dangling bond bears H, except at the reacting site. The site is two neighbouring top atoms (C and C), of which the first bears NH₂ and the second nothing. What it costs to uncover a site isn't counted. In the equation, * marks a group on the surface.", "series": [{"series": "decomposition of an adsorbed fragment, as the reaction changes (crystal: diamond; face: (111); cover of the other sites: H; site: two neighbouring top atoms; other atom's group: nothing)", "what_changes": "the reaction", "here": "NH₂* → NH* + H*, at two neighbouring top atoms (C–NH₂ and bare C)"}, {"series": "decomposition of an adsorbed fragment, as the face changes (reaction: NH₂* → NH* + H*; crystal: diamond; cover of the other sites: H; other atom's group: nothing)", "what_changes": "the face", "here": "(111), at two neighbouring top atoms (C–NH₂ and bare C)"}], "method": {"slab": "The slab has 6 atomic layers, and was built at the bulk's r²SCAN+rVV10 lattice constants. Its lowest two layers are held, as is the underside's ending of H. The top's reconstruction and cover were chosen, and weren't tested against others. For this record DFT relaxed all but the 48 held atoms of the slab's 129 (C₉₆H₃₂N), in a periodic cell of 10.06 by 10.06 Å at 120° (0.88 nm²) that is 20 Å high. Any DFT that went into making the slab beforehand, as for its lattice constants, was done in our DFT code, another plane-wave PAW code.", "dft": "Plane-wave PAW DFT in VASP 6.6.1, with a cutoff of 500 eV, a 2×2 mesh of k-points shifted from Γ by 0.5 and 0.5 of a step, Gaussian smearing of 0.02 eV and a dipole correction. The PAW datasets are VASP's C_GW_new, H_GW and N_GW_new, whose projectors are applied in real space on slabs. Structures were converged on r²SCAN+rVV10's own forces, to 0.03 eV/Å unless a doubt says otherwise, by our optimiser, in which a learned potential only chooses the next point. Each energy is then a single point from a fresh start, with its total moment held at a whole number. Where a closed shell on a slab had orbitals that polarise easily, or a narrow gap, a start with opposed moments was tried too, and a triplet if that won, if the gap was narrow or, in r²SCAN+rVV10, if one atom had filled and empty levels close together. A molecule with a small gap was tried at other total moments. Other methods began from r²SCAN+rVV10's moments, and on a slab kept an open shell's total. The lowest state is given, and that search can miss a lower one. The values in HSE06-D3(BJ), rev-vdW-DF2 and RPBE are such single points on r²SCAN+rVV10's structures, and not those methods' own minima or saddles. RPBE has no dispersion term, so can put a state that dispersion binds, as it does a large adsorbed molecule, far too high. Short launches in RPBE start each run, seed its spins, and print the charges of r²SCAN+rVV10's orbitals, which they then hold still. Their energies and forces, of which VASP can warn, aren't used.", "search": "Paths were searched with the potential PET-MAD (PET-MAD-S 1.6, learned from r²SCAN without spin), with D3(BJ) added. From 1 choice of reacting atoms it relaxed 95 poses with the bonds half made, tried to climb from 1 of them to saddles, and drove the bonds from 10 other starts, and found 11 paths, repeats included. One of the lowest paths was then tried in DFT. Each saddle has a negative curvature in DFT, and was followed down on both sides. A lower path, or another reaction altogether, may exist.", "clusters": "A value “on a cluster” is the slab's in HSE06-D3(BJ), plus the named method's less HSE06-D3(BJ)'s on C5H12N, which is cut from each structure around the reacting atoms, with H on its 10 cut bonds. A gas is its own cluster. Those runs are PySCF's, all-electron and scalar-relativistic (X2C), with density fitting and no counterpoise correction. The functionals are in x2c-TZVPPall with added diffuse functions, and the VV10 and rVV10 terms are evaluated on densities that were converged without them. CCSD(T) is on restricted Hartree–Fock orbitals in x2c-TZVPPall, with a frozen core, and without the empty natural orbitals that MP2 and HSE06 hardly fill. MP2 adds those orbitals and the step to x2c-QZVPPall with diffuse functions, without extrapolating. Whatever the cluster leaves out, such as most of a molecule's binding by dispersion, stays the hybrid's. As a test of the cut, the change from r²SCAN+rVV10 to HSE06-D3(BJ) in the barrier differs by 0.02 eV between cluster and slab, or 2% of that value. In six other cases, ωB97M-V's values on a cluster lay a mean 0.07 eV (6%) from its values on the whole slab in our DFT code, mostly binding more, and 0.19 eV (25%) for one adsorption.", "zero_point_terms": "They are harmonic, from the vibrations of 8 atoms at and around the reacting bonds, with all the others held. Each is for r²SCAN+rVV10's own states, and needn't suit a method whose value is between others. DFT's are from central differences of 0.03 Å, which soften the turning of an X–H, so that a free H₂'s or HF's reads up to about 200i cm⁻¹. "}, "known_errors": ["This sort of step missed our check against measurements. Against a barrier that we estimated from the measured lifetime of SiH₃ on Si(001) and an assumed prefactor, with zero-point terms added and the lowest of our mechanisms, r²SCAN+rVV10 was 0.34 eV too low (36% of its size). On the same structures the error was 0.34 eV (37%) in HSE06-D3(BJ), 0.53 eV (56%) in rev-vdW-DF2, 0.40 eV (43%) in RPBE. These checks, and any counts of repeated searches, are from calculations in our DFT code, another code. On our DFT code's structures for 81 cases, VASP's barriers and energies differed from that code's by a mean 0.016 eV in r²SCAN+rVV10 (1.4% of their mean size), by 0.009 eV or less in HSE06-D3(BJ) and RPBE (under 1%), and by 0.031 eV in rev-vdW-DF2 (3%). In the 38 quickest of 64 cases that were repeated whole, r²SCAN+rVV10's values differed by a median 0.013 eV (1%). But three of those searches ended with another path or site, and had values up to fourfold, or 1.5 eV, apart.", "In 94 random steps of this kind, a second search with two to four times the tries found a path more than 0.1 eV lower, or one with no barrier, in 6, where barriers averaged 1.0 eV. Six slower ones hadn't ended, and neither search can find a mechanism that wasn't among its routes.", "In our DFT code, a finer k-mesh moved barriers and reaction energies by under 0.01 eV on average (under 1%), and by 0.17 eV at most.", "Energies are electronic ones, extrapolated to no smearing, with no zero-point, thermal or entropy terms and no spin–orbit coupling. They hold for this slab and coverage, and the slab's size wasn't varied for this case."], "reacting_bonds": {"site_and_mechanism": "the group's H moves to a surface C atom that is two bonds from its site", "bonds_to_form": ["H128–C1"], "bonds_to_break": ["N127–H128"]}, "outcome": "One saddle was found on the path.", "values": [{"quantity": "barrier", "definition": "The energy of the saddle less that of the surface before the step.", "eV": {"r²SCAN+rVV10": 1.36, "CCSD(T) on a cluster": 1.5, "HSE06-D3(BJ)": 1.45, "rev-vdW-DF2": 1.18, "RPBE": 1.24, "ωB97M-V on a cluster": 1.55}, "agreement": "The slab's 3 methods with dispersion span 0.27 eV, or 20% of r²SCAN+rVV10's value.", "zero_point_term_to_add_eV": {"r²SCAN+rVV10": -0.16}}, {"quantity": "reverse barrier", "definition": "The energy of the saddle less that of the path's end.", "eV": {"r²SCAN+rVV10": 1.32, "CCSD(T) on a cluster": 1.52, "HSE06-D3(BJ)": 1.4, "rev-vdW-DF2": 1.15, "RPBE": 1.18, "ωB97M-V on a cluster": 1.55}, "agreement": "The slab's 3 methods with dispersion span 0.25 eV, or 19% of r²SCAN+rVV10's value.", "zero_point_term_to_add_eV": {"r²SCAN+rVV10": -0.1}}, {"quantity": "reaction energy", "definition": "The energy of the path's end less that of the surface before the step. It's negative where the step releases energy. The product is the minimum in which this path ends, and may not be the lowest.", "eV": {"r²SCAN+rVV10": 0.04, "CCSD(T) on a cluster": -0.02, "HSE06-D3(BJ)": 0.05, "rev-vdW-DF2": 0.04, "RPBE": 0.05, "ωB97M-V on a cluster": 0.0}, "agreement": "The slab's 3 methods with dispersion agree on the sign, and span 0.01 eV. RPBE, without dispersion, has the same sign as r²SCAN+rVV10.", "zero_point_term_to_add_eV": {"r²SCAN+rVV10": -0.06}}], "rate_constants": {"about": "log₁₀ of rates in s⁻¹ over one saddle at one site, by harmonic transition-state theory. Each takes its method's energies, and r²SCAN+rVV10's quantum vibrations of the atoms that the zero-point terms cover, with those under 50 cm⁻¹ raised to that. The spread is that of the methods with dispersion. It isn't the whole error, since tunnelling, other paths, anharmonic motion and the other atoms' entropy are left out. None is given where a barrier is too low for the theory, or from a molecule that the method binds by under 3kT. They haven't been checked against measurements, and aren't rates of growth or etching.", "tables": [{"of": "From the surface before the step over the saddle.", "rates": [{"celsius": 700, "log10_per_second": {"r²SCAN+rVV10": 6.5, "CCSD(T) on a cluster": 5.8, "HSE06-D3(BJ)": 6.0, "rev-vdW-DF2": 7.4, "RPBE": 7.1, "ωB97M-V on a cluster": 5.5}, "spread_in_decades": 1.9}, {"celsius": 900, "log10_per_second": {"r²SCAN+rVV10": 7.6, "CCSD(T) on a cluster": 7.0, "HSE06-D3(BJ)": 7.2, "rev-vdW-DF2": 8.4, "RPBE": 8.1, "ωB97M-V on a cluster": 6.8}, "spread_in_decades": 1.6}, {"celsius": 1100, "log10_per_second": {"r²SCAN+rVV10": 8.4, "CCSD(T) on a cluster": 7.9, "HSE06-D3(BJ)": 8.1, "rev-vdW-DF2": 9.0, "RPBE": 8.8, "ωB97M-V on a cluster": 7.7}, "spread_in_decades": 1.3}]}, {"of": "Backwards from the path's end over the saddle.", "rates": [{"celsius": 700, "log10_per_second": {"r²SCAN+rVV10": 5.9, "CCSD(T) on a cluster": 4.8, "HSE06-D3(BJ)": 5.4, "rev-vdW-DF2": 6.8, "RPBE": 6.6, "ωB97M-V on a cluster": 4.7}, "spread_in_decades": 2.1}, {"celsius": 900, "log10_per_second": {"r²SCAN+rVV10": 7.0, "CCSD(T) on a cluster": 6.1, "HSE06-D3(BJ)": 6.6, "rev-vdW-DF2": 7.7, "RPBE": 7.6, "ωB97M-V on a cluster": 6.0}, "spread_in_decades": 1.7}, {"celsius": 1100, "log10_per_second": {"r²SCAN+rVV10": 7.8, "CCSD(T) on a cluster": 7.0, "HSE06-D3(BJ)": 7.5, "rev-vdW-DF2": 8.4, "RPBE": 8.3, "ωB97M-V on a cluster": 6.9}, "spread_in_decades": 1.5}]}]}, "notes": ["HSE06-D3(BJ)'s exact exchange is on VASP's coarser grid (PRECFOCK = Fast). "], "states": {"about": "All of these are r²SCAN+rVV10's, unless a key names another method. An atom's number is its place in the cell, and a bonded neighbour is any atom within about 1.3 times the sum of the covalent radii, which at a saddle can be a mere contact. Energies count from the surface before the step, with any arriving gas far away. An imaginary wavenumber is from DFT's curvature along a direction that the optimiser's model gave, so its size is roughly a lower limit. Stiff vibrations are the harmonic ones above 1300 cm⁻¹, of the atoms around the reacting bonds alone. An atom's moment is that within its Voronoi cell. A slab's gap and edges are those of the whole thin slab at its k-points, surface states and underside included, so they aren't the material's own. Those points omit Γ, so they can overstate even the slab's gap, and serve only to compare states. The dipole is the whole cell's, and is positive where its positive end is on top. Bader's charges are from VASP's smooth valence density, in basins that critic2 found, and in tests lay up to 0.23 e from those of our DFT code (about 6% of Si's, and 10% of H's). ", "in_order": [{"state": "the surface before the step", "is": "a minimum", "energy_eV": 0.0, "lengths_Å": {"H128–C1": 2.52, "N127–H128": 1.02}, "stiff_vibrations_per_cm": [1634, 3438, 3530], "bonded_neighbours_Å": {"C1": "C29 1.50, C17 1.50, C18 1.50", "N127": "H129 1.01, H128 1.02, C6 1.47", "H128": "N127 1.02"}, "bader_charges_e": {"C1": -0.1, "N127": -1.18, "H128": 0.41}, "moments_muB": {"cell": 1.0, "C1": 0.7}, "gap_eV": {"r²SCAN+rVV10": 2.14, "HSE06-D3(BJ)": 2.93}, "band_edges_from_the_vacuum_eV": {"r²SCAN+rVV10": {"highest_filled": -4.14, "lowest_empty": -2.0}, "HSE06-D3(BJ)": {"highest_filled": -4.61, "lowest_empty": -1.69}}, "dipole_e_Å": -0.14}, {"state": "the path's start", "is": "a minimum", "energy_eV": 0.0, "lengths_Å": {"H128–C1": 2.5, "N127–H128": 1.02}}, {"state": "the saddle", "is": "a saddle", "energy_eV": 1.36, "lengths_Å": {"H128–C1": 1.41, "N127–H128": 1.42}, "angles_deg": {"N127–H128–C1": 131}, "imaginary_wavenumber_per_cm": 2098, "stiff_vibrations_per_cm": [1368, 1594, 3414], "bonded_neighbours_Å": {"C1": "C18 1.52, C17 1.52, C29 1.53", "N127": "H129 1.02, C6 1.47", "H128": "none"}, "bader_charges_e": {"C1": -0.12, "N127": -0.96, "H128": 0.2}, "moments_muB": {"cell": 1.0, "N127": 0.4, "C1": 0.32}, "gap_eV": {"r²SCAN+rVV10": 0.91, "HSE06-D3(BJ)": 1.75}, "dipole_e_Å": -0.24}, {"state": "the path's end", "is": "a minimum", "energy_eV": 0.04, "lengths_Å": {"H128–C1": 1.11, "N127–H128": 2.57}, "stiff_vibrations_per_cm": [1312, 1317, 2933, 3384], "bonded_neighbours_Å": {"C1": "H128 1.11, C29 1.53, C18 1.53, C17 1.53", "N127": "H129 1.02, C6 1.44", "H128": "C1 1.11"}, "bader_charges_e": {"C1": 0.01, "N127": -0.86, "H128": -0.01}, "moments_muB": {"cell": 1.0, "N127": 0.76}, "gap_eV": {"r²SCAN+rVV10": 0.98, "HSE06-D3(BJ)": 1.92}, "dipole_e_Å": -0.19}]}, "structures": {"about": "Positions in Å of the reacting groups and the atoms that hold them, with the vacuum along +z. The slab is periodic in its plane, so two bonded atoms may be printed a cell apart. The minima and saddles are r²SCAN+rVV10's.", "the path's start": "C1 1.26 0.73 11.58; C6 2.51 2.90 11.73; C17 0.00 1.45 11.21; C18 2.52 1.45 11.21; C29 1.26 -0.72 11.21; N127 2.46 2.94 13.21; H128 1.91 2.15 13.53; H129 3.39 2.82 13.60", "the saddle": "C1 1.28 0.77 11.65; C6 2.48 2.87 11.72; C17 0.00 1.46 11.21; C18 2.53 1.45 11.13; C29 1.26 -0.71 11.24; N127 2.24 2.64 13.15; H128 1.57 1.42 12.87; H129 3.10 2.29 13.58", "the path's end": "C1 1.25 0.72 11.69; C6 2.50 2.91 11.73; C17 0.00 1.45 11.20; C18 2.52 1.44 11.20; C29 1.26 -0.73 11.19; N127 2.45 2.96 13.17; H128 1.25 0.72 12.79; H129 3.17 2.34 13.54"}, "run_times": ["relaxations with the learned potential PET-MAD and D3(BJ) (129 atoms): 50 s on 8 vCPUs (AMD EPYC).", "search for the step's paths with the learned potential PET-MAD and D3(BJ) (129 atoms): 390 s on 16 vCPUs (AMD EPYC).", "single points of a molecule or a capped cluster in HSE06-D3(BJ), ωB97M-V, r²SCAN+rVV10, in a triple-zeta basis, in PySCF, 3 runs (18 atoms): 183 to 193 s each on 8 vCPUs (AMD EPYC).", "CCSD(T) of a molecule or a capped cluster in a triple-zeta basis, with MP2 in a quadruple-zeta one, in PySCF, 3 runs (18 atoms): 630 to 873 s each on 16 vCPUs (AMD EPYC, Intel Xeon)."]}